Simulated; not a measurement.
{"formula": "K2ZnTiSe4", "space_group": "I-4", "property": "effective masses", "method": {"name": "r²SCAN+rVV10 without spin–orbit coupling or phonons, as the bare bands' conductivity masses, averaged over each edge's carriers at 300 K", "program": "The DFT code and BoltzTraP2 26.3.1", "known_error": "In our tests against HSE06 with spin–orbit coupling, r²SCAN's mean masses were 8% off for the electrons of 12 semiconductors and 13% off for the holes of nine, which were mostly too light."}, "notes": ["A carrier's mass is the harmonic mean over directions.", "The distance to the next band is the least at one k-point, among the states within 0.1 eV of the edge.", "Coordinates of k are in the reciprocal axes of the conventional cell.", "The remaining notes are on the crystal's structure and ground state.", "The gap in r²SCAN+rVV10 is typically 20 to 30% too narrow, by our tests."], "structure": {"cell": {"a": 7.276, "c": 8.808}, "sites": [["K", "2a", 0, 0, 0], ["K", "2c", 0, 0.5, 0.25], ["Zn", "2b", 0, 0, 0.5], ["Ti", "2d", 0, 0.5, 0.75], ["Se", "8g", 0.1582, 0.2606, 0.6176]], "relaxed_in": "r²SCAN+rVV10", "starting_structure": "a calculated one from the Alexandria database"}, "values": {"electron_mass_mₑ": 1.0, "electron_masses_by_direction_mₑ": {"in the ab plane": 1.0, "along c": 1.0}, "electron_density_of_states_mass_mₑ": 0.94, "effective_density_of_conduction_states_at_300_K_per_cm3": 2.3e+19, "conduction_bottom_at": "zone-boundary point k = (0, 0, 1)", "distance_to_the_next_conduction_band_eV": 0.39, "hole_mass_mₑ": 2.0, "hole_masses_by_direction_mₑ": {"in the ab plane": 1.8, "along c": 2.5}, "hole_density_of_states_mass_mₑ": 3.2, "effective_density_of_valence_states_at_300_K_per_cm3": 1.5e+20, "valence_top_at": "zone-boundary point k = (0.5, 0.5, 0.5)", "distance_to_the_next_valence_band_eV": 0.22}, "ground_state": {"method": "r²SCAN+rVV10", "program": "dft", "energy_above_hull_meV_per_atom": 71, "magnetic_order": "none"}, "run_times": {"this_property": ["r²SCAN+rVV10 single point with band energies (8 atoms, 4×4×4 k-mesh, bands at 36 k-points): 8 s on 4 vCPUs (AMD EPYC).", "r²SCAN+rVV10 single point with band energies, 4 runs (8 atoms, 4×4×4 k-mesh): from 10 s to 18 s (both of those: bands at 320 k-points) on 16 vCPUs, summing to 54 s.", "BoltzTraP2, band interpolation and Boltzmann transport (8 atoms, 5 bands, 488 irreducible k-points): 5 s on 4 vCPUs (AMD EPYC).", "Together these used 15 vCPU-minutes."]}}